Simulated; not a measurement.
{"formula": "KCaTbBr6", "space_group": "P-31c", "property": "relaxed structure and formation energy", "method": {"name": "r²SCAN+rVV10", "program": "our DFT code"}, "notes": ["A learned potential took the relaxation's first steps, and DFT finished it. No distortion of lower symmetry was looked for, except any that an order of spins or orbitals brings, so the crystal may be unstable against one.", "The hull is built from a list of measured and predicted phases of these elements, in the same method. Most of those were relaxed by a learned potential and then loosely by DFT, which in a few left the potential's cell as it was.", "Our list of phases has no other structure of this formula, so none was compared.", "Tb is calculated as trivalent, with its 4f electrons held in the core, so their moment and levels are left out. Its PAW file is pslibrary's, regenerated with an added f projector that was set by agreement with VASP.", "Holding 4f in the core leaves false steps in formation energy from one lanthanide to the next. The energy above the hull mostly cancels these steps. A frozen 4f shell overstates the lanthanides' contraction. In our r²SCAN tests against measured cells, insulators' volumes were typically 2% too large with Pr or Nd and 1 to 2% too small with Dy to Tm, against 0.5% too large with Y, La or Lu.", "The gap in r²SCAN+rVV10 is usually too narrow, but the 4f levels that are left out, above all Pr's and Tb's, can really lie inside a wide gap, and make the real one narrower still."], "structure": {"cell": {"a": 7.353, "c": 13.61}, "sites": [["K", "2b", 0, 0, 0], ["Ca", "2c", "1/3", "2/3", 0.25], ["Tb", "2d", "2/3", "1/3", 0.25], ["Br", "12i", 0.0078, 0.3714, 0.6309]], "relaxed_in": "r²SCAN+rVV10", "before_relaxation": {"source": "a calculated one from the Alexandria database", "space_group": "P-31c", "cell": {"a": 7.472, "c": 14.324}, "sites": [["K", "2b", 0, 0, 0], ["Ca", "2c", "1/3", "2/3", 0.25], ["Tb", "2d", "2/3", "1/3", 0.25], ["Br", "12i", 0.009, 0.3738, 0.6363]]}}, "values": {"formation_energy_eV_per_atom": -2.167, "energy_above_hull_meV_per_atom": 16, "band_gap_eV": 4.94, "gap_is_direct": false, "least_direct_gap_eV": 4.98, "density_g_per_cm3": 3.74, "volume_Å3_per_atom": 35.4, "magnetic_order_without_4f_moments": "none", "dimensions_of_bonding": 3, "is_polar": false, "nearest_neighbours_Å": {"Tb–Br": 2.81, "Ca–Br": 2.88, "K–Br": 3.24}, "neighbours": {"K": "6 Br at 3.24 Å [KBr₆ octahedron]", "Ca": "6 Br at 2.88 Å [CaBr₆ octahedron, angles 82 to 96°]", "Tb": "6 Br at 2.81 Å [TbBr₆ octahedron, angles 85 to 96°]", "Br": "1 Tb at 2.81 Å, 1 Ca at 2.88 Å and 1 K at 3.24 Å"}, "lowest_mixture_of_other_formulas": [{"formula": "K2TbBr5", "space_group": "Pnma", "share_of_atoms": 0.444, "formation_energy_eV_per_atom": -2.116, "structure_is_by_analogy": true}, {"formula": "CaBr2", "space_group": "R-3m", "share_of_atoms": 0.333, "formation_energy_eV_per_atom": -2.298, "structure_is_from": "Alexandria"}, {"formula": "TbBr3", "space_group": "Cmcm", "share_of_atoms": 0.222, "formation_energy_eV_per_atom": -2.144, "structure_is_by_analogy": true}], "energy_above_that_mixture_meV_per_atom": 16}, "notes_on_the_results": {"notes": ["Through its 6 Br, Ca shares edges with 3 Tb. Through its 6 Br, Tb shares edges with 3 Ca. That count leaves out K.", "The formation energy is relative to bcc K, fcc Ca, hcp Tb (taken without spin, though weak 5d moments would lower that metal by about 20 meV per atom in r²SCAN with 4f frozen) and solid Br₂.", "The CaBr₂ in the mixture lies 7 meV per atom below a measured form, which is in space group Pnnm (COD 4031227).", "No moments survive from a start with parallel spins.", "The band gap is indirect, from a point near k = (0.2, 0, 0) to M. At their nearest, the two edges' k-points lie 0.30 Å⁻¹ apart. The least direct gap lies at M. Here k is in the reciprocal axes of the conventional cell."], "on_the_method": {"known_error": "On compounds with a large volume per atom in our tests, it missed measured formation enthalpies by 0.06 eV per atom and volumes by 1.7% on average. Its competing phases and elements may have used any of our builds. Put on one zero, their energies agreed within 0.13 meV per atom in nine of ten, but about one magnetic run in fifty ended in another state."}}, "run_times": {"relaxation_and_ground_state": ["The learned potential PET-OMat, first guess at the structure, which DFT may not use (18 atoms): 9 s on 4 vCPUs (AMD EPYC).", "Our DFT code, r²SCAN+rVV10 single point (18 atoms, 18 k-points, spin-polarised): 37 s on 4 vCPUs (Intel Xeon).", "Our DFT code, r²SCAN+rVV10 relaxation, 2 runs (18 atoms): 16 s (18 k-points, 7 steps) and 17 s (75 k-points, 2 steps) on 16 vCPUs (Intel Xeon).", "Our DFT code, r²SCAN+rVV10 single point with band energies, 2 runs (18 atoms, 18 k-points): 12 s (bands at 24 k-points) and 13 s (bands at 30 k-points) on 16 vCPUs (Intel Xeon).", "Together these used 19 vCPU-minutes."]}}